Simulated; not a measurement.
{"material": "amorphous SiO₂/largely crystalline HfO₂ with an oxide layer of 75% Nd and 25% Dy", "family": "dipole layers between amorphous silica and largely crystalline hafnia", "design": {"dopant": "Dy", "codopant": "Nd", "share": 75}, "added_cations_1e14_per_cm2": {"Dy": 1.81, "Nd": 5.44}, "method": "Learned potentials made this structure. NEP89 quenched the two films, and PET-MAD relaxed them, and then, with every mass set to 25 u, melted the middle of the stack at 5000 K, held it at 3200 K for 4.5 ps, cooled it to 1400 K in 9 ps and then to 100 K, and relaxed it. r²SCAN in our DFT code at 500 eV (PAW, Γ point, dipole correction) then relaxed it for up to 12 steps, towards 0.12 eV/Å. Atoms tagged 0 stayed where the potentials put them, and those tagged 2 moved as one body. The undoped stacks' and crystalline oxides' values were calculated beforehand in our DFT code, with the same PAW files. A threshold shift is the vacuum step of a blank, which is the same stack with a layer of HfO₂, less this stack's. The learned potential is poor for open 4f shells, so it melted Y in place of Dy, and only the DFT relaxation tells the two apart. There Dy is trivalent, with its 4f electrons held in the core, so their levels are left out of the gap. The learned potential is poor for open 4f shells, so it melted La in place of Nd, and only the DFT relaxation tells the two apart. There Nd is trivalent, with its 4f electrons held in the core, so their levels are left out of the gap.", "check_against_measurements": "This method missed its check: for six elements, differences between mean shifts were 0.32 V off, where 0.25 was allowed and predicting no change gives 0.44. That supports a large change's direction, and not its size. The other quantities are unchecked. Measured with Dy alone, in other stacks: about −0.25 V from a 1 nm cap, of which an unknown share reached the interface (Van Elshocht et al., Journal of Vacuum Science and Technology B 27, 209, 2009). No measured shift was compared for Nd.", "limits": "There is no silicon channel, gate metal or fixed charge, and the layer was put at the interface by hand. The potentials have no explicit long-range electrostatics. PET-MAD's energies favour large dipoles more than r²SCAN's do, so it probably exaggerates differences between layers. The slab's free faces can set its gap. The melt's height is fixed by an assumed volume for each oxide, which the added thickness mostly repeats.", "note": "This is one small glass. Its step scatters from glass to glass by 0.6 to 1.2 V, depending on the layer, so only the mean of many is a prediction. A state's shares are as our DFT code divides it among the atoms, and another division would give other shares.", "caution": "Some of these results are doubtful; see the notes after them.", "zero_of_the_shifts": "The blank only adds HfO₂ to HfO₂, which should shift nothing, yet its vacuum step lies 0.26 ± 0.05 V from that of the stack with no layer, for an unknown cause. So the zero of these shifts is unsure by about that much, and those from the blank were mostly more negative than the measured ones.", "threshold_shift_of_all_cells_V": {"mean": -0.584, "standard_error": 0.072, "cells": 128, "mean_from_the_stack_with_no_layer": -0.319}, "r2SCAN": {"vacuum_step_hafnia_less_silica_eV": -1.29, "slab_gap_eV": 4.144, "highest_filled_state_shares": {"O": 0.95, "Si": 0.0, "Hf": 0.02, "Dy": 0.01, "Nd": 0.02}, "lowest_empty_state_shares": {"O": 0.44, "Si": 0.0, "Hf": 0.47, "Dy": 0.0, "Nd": 0.09}, "threshold_shift_V": -0.355, "largest_force_left_eV_per_angstrom": 0.03, "dopants": {"Dy": {"effective_coordination_number": 5.56, "oxygen_bond_angstrom": 2.265, "share_of_its_oxygens_on_Si": 0.33, "share_of_its_oxygens_on_Hf": 0.67}, "Nd": {"effective_coordination_number": 4.66, "oxygen_bond_angstrom": 2.352, "share_of_its_oxygens_on_Si": 0.29, "share_of_its_oxygens_on_Hf": 0.67}}, "Si_O_Si_bridges": 42, "oxygens_on_one_Si": 12, "O_O_bonds": 0}, "structure_from_the_learned_potentials": {"cell_angstrom": [10.5, 10.5, 29.0], "elements": "O O O O O O Si Si Si O O O Si O Si Si Si Si O O O O O Si O O O Si O O Si O O O Si O O O Si O O Si O O O O O Si Si O Si O O O O O Si O O Si O Si O Si Si Si O O Si O O O O Hf Hf O Hf Hf O O Hf O O O Hf O O O O O O O Hf O Hf O O O O O Hf Hf O O O Hf Hf Hf O Hf O Hf O O O Hf O Hf O O O O O Hf O O O O O Hf O O Hf O Hf O O O Hf O O Hf Hf O O Dy O O Nd O O O Nd O Nd O Nd O O Dy Nd O O Nd", "tags": "11001100000011010001100001110101101101101100000100001011100001010101011112222112122221212122212121222122211211112112121221211112221211111111221211111111111111111111", "positions_angstrom": [[2.952, 5.337, 12.494], [3.454, 4.762, 10.052], [2.245, 6.961, 5.795], [9.739, 0.756, 5.008], [0.965, 1.076, 11.004], [9.674, 6.914, 12.604], [4.377, 3.445, 6.576], [8.325, 4.834, 6.356], [2.793, 5.748, 6.723], [3.972, 4.904, 5.944], [1.731, 2.239, 8.646], [9.006, 8.667, 5.336], [7.63, 9.607, 11.322], [7.098, 10.214, 9.884], [6.05, 4.673, 8.584], [7.758, 4.407, 13.363], [5.438, 9.182, 6.412], [8.047, 7.608, 6.133], [8.058, 1.578, 6.779], [1.454, 3.545, 11.051], [3.492, 7.25, 10.651], [2.16, 9.079, 7.545], [0.265, 2.458, 6.585], [9.608, 6.411, 8.367], [4.755, 3.789, 8.136], [6.876, 3.848, 9.665], [1.239, 9.331, 14.844], [0.196, 10.16, 11.035], [3.973, 8.956, 5.737], [7.774, 7.991, 11.23], [6.451, 1.424, 6.656], [5.522, 2.005, 13.831], [5.042, 7.002, 12.74], [10.213, 9.863, 7.215], [9.069, 6.785, 14.122], [9.82, 2.667, 9.75], [1.187, 9.284, 5.138], [5.554, 6.084, 9.237], [2.927, 4.097, 11.414], [9.506, 5.06, 7.469], [9.329, 6.219, 9.962], [3.544, 6.859, 12.246], [5.422, 9.258, 8.055], [1.712, 4.614, 7.195], [3.032, 2.526, 6.462], [6.487, 8.022, 6.006], [5.645, 2.652, 5.944], [3.951, 6.199, 9.487], [9.346, 2.083, 5.918], [3.34, 6.514, 8.035], [2.411, 8.58, 6.009], [6.914, 4.845, 7.203], [9.106, 10.381, 11.317], [8.411, 7.38, 7.742], [0.467, 9.405, 9.668], [0.711, 9.301, 12.264], [0.865, 2.41, 10.039], [0.404, 7.352, 8.138], [8.251, 6.157, 5.419], [1.647, 2.975, 7.217], [6.047, 0.08, 5.853], [1.876, 9.212, 13.378], [5.942, 1.275, 8.189], [8.636, 6.598, 11.38], [10.173, 9.781, 5.594], [5.649, 10.456, 9.113], [8.738, 3.546, 5.435], [4.588, 0.262, 10.243], [0.667, 8.96, 8.159], [7.889, 5.226, 11.923], [2.794, 0.031, 13.224], [6.779, 10.373, 12.469], [6.239, 1.907, 19.052], [2.177, 4.463, 22.46], [9.174, 4.457, 22.466], [0.426, 0.322, 22.168], [0.431, 7.047, 23.561], [7.537, 0.18, 19.622], [5.797, 9.811, 20.352], [7.428, 5.572, 22.181], [5.624, 8.876, 16.834], [7.428, 0.323, 22.175], [5.68, 5.903, 23.992], [0.41, 3.043, 21.977], [3.927, 1.794, 23.561], [6.373, 6.917, 16.688], [2.176, 0.654, 23.978], [9.139, 0.509, 15.023], [5.674, 3.091, 23.945], [4.428, 10.12, 17.946], [2.186, 8.347, 23.924], [3.944, 8.296, 21.972], [0.422, 1.795, 23.56], [5.942, 7.095, 19.757], [3.935, 7.049, 23.56], [0.974, 1.137, 19.457], [9.181, 8.344, 23.938], [6.281, 4.673, 13.97], [2.181, 5.907, 23.984], [2.169, 3.093, 23.927], [5.681, 9.708, 22.456], [2.223, 0.193, 18.316], [9.177, 0.649, 23.986], [3.93, 0.323, 22.166], [5.685, 8.345, 23.936], [5.551, 5.891, 18.255], [7.313, 1.298, 14.681], [5.68, 4.458, 22.469], [9.357, 7.232, 18.051], [3.872, 3.351, 19.837], [8.77, 1.871, 19.669], [5.428, 1.55, 17.189], [5.672, 0.648, 23.984], [7.125, 2.321, 16.311], [3.948, 4.675, 18.322], [7.425, 1.795, 23.568], [1.623, 1.29, 16.635], [9.176, 9.708, 22.459], [7.332, 4.848, 18.335], [9.184, 5.901, 23.99], [3.935, 3.044, 21.98], [8.935, 9.501, 20.314], [3.932, 5.571, 22.176], [4.277, 3.613, 14.268], [4.437, 2.873, 16.155], [1.356, 9.071, 17.522], [2.644, 9.566, 20.097], [9.168, 3.092, 23.944], [7.423, 3.042, 21.983], [2.179, 9.712, 22.452], [7.372, 9.674, 17.921], [0.427, 5.569, 22.175], [4.321, 8.612, 19.767], [4.175, 7.59, 17.978], [0.194, 2.856, 19.815], [0.287, 3.55, 17.994], [4.6, 8.26, 15.258], [5.65, 4.287, 20.359], [5.693, 6.663, 14.598], [5.984, 0.093, 15.778], [0.425, 8.294, 21.975], [7.433, 7.048, 23.567], [7.447, 3.451, 19.772], [7.434, 8.293, 21.978], [8.094, 2.829, 13.173], [2.352, 3.547, 16.89], [2.586, 7.771, 13.192], [9.167, 4.446, 20.342], [9.732, 9.169, 16.698], [3.534, 1.971, 18.489], [7.587, 7.394, 14.22], [2.336, 3.161, 14.628], [0.924, 1.318, 14.563], [2.057, 3.945, 20.31], [2.407, 7.357, 16.067], [1.378, 5.482, 16.531], [7.889, 2.282, 10.663], [10.016, 7.241, 15.319], [3.845, 2.98, 12.139], [4.579, 0.777, 12.318], [9.601, 5.264, 16.933], [8.869, 5.115, 14.374], [4.146, 5.473, 15.194], [8.374, 7.159, 20.018]]}, "structure_after_r2SCAN": {"cell_angstrom": [10.5, 10.5, 29.0], "elements": "O O O O O O Si Si Si O O O Si O Si Si Si Si O O O O O Si O O O Si O O Si O O O Si O O O Si O O Si O O O O O Si Si O Si O O O O O Si O O Si O Si O Si Si Si O O Si O O O O Hf Hf O Hf Hf O O Hf O O O Hf O O O O O O O Hf O Hf O O O O O Hf Hf O O O Hf Hf Hf O Hf O Hf O O O Hf O Hf O O O O O Hf O O O O O Hf O O Hf O Hf O O O Hf O O Hf Hf O O Dy O O Nd O O O Nd O Nd O Nd O O Dy Nd O O Nd", "tags": "11001100000011010001100001110101101101101100000100001011100001010101011112222112122221212122212121222122211211112112121221211112221211111111221211111111111111111111", "positions_angstrom": [[3.099, 5.324, 12.492], [3.482, 4.768, 10.031], [2.245, 6.961, 5.795], [9.739, 0.756, 5.008], [1.082, 1.082, 10.991], [9.829, 6.955, 12.528], [4.377, 3.445, 6.576], [8.325, 4.834, 6.356], [2.793, 5.748, 6.723], [3.972, 4.904, 5.944], [1.731, 2.239, 8.646], [9.006, 8.667, 5.336], [7.74, 9.661, 11.266], [7.187, 10.259, 9.832], [6.05, 4.673, 8.584], [7.916, 4.471, 13.307], [5.438, 9.182, 6.412], [8.047, 7.608, 6.133], [8.058, 1.578, 6.779], [1.519, 3.558, 11.07], [3.511, 7.254, 10.642], [2.16, 9.079, 7.545], [0.265, 2.458, 6.585], [9.608, 6.411, 8.367], [4.755, 3.789, 8.136], [6.867, 3.843, 9.671], [1.412, 9.338, 14.862], [0.291, 10.186, 11.036], [3.973, 8.956, 5.737], [7.892, 8.052, 11.17], [6.451, 1.424, 6.656], [5.744, 2.085, 13.702], [5.144, 7.034, 12.674], [10.213, 9.863, 7.215], [9.203, 6.847, 14.037], [9.866, 2.681, 9.801], [1.187, 9.284, 5.138], [5.568, 6.097, 9.217], [3.007, 4.091, 11.401], [9.506, 5.06, 7.469], [9.393, 6.215, 9.949], [3.634, 6.861, 12.227], [5.422, 9.258, 8.055], [1.712, 4.614, 7.195], [3.032, 2.526, 6.462], [6.487, 8.022, 6.006], [5.645, 2.652, 5.944], [3.969, 6.208, 9.476], [9.346, 2.083, 5.918], [3.34, 6.514, 8.035], [2.411, 8.58, 6.009], [6.914, 4.845, 7.203], [9.203, 10.446, 11.281], [8.411, 7.38, 7.742], [0.512, 9.401, 9.675], [0.796, 9.335, 12.283], [0.912, 2.429, 10.061], [0.404, 7.352, 8.138], [8.251, 6.157, 5.419], [1.647, 2.975, 7.217], [6.047, 0.08, 5.853], [1.98, 9.213, 13.369], [5.942, 1.275, 8.189], [8.735, 6.656, 11.352], [10.173, 9.781, 5.594], [5.7, 10.453, 9.108], [8.738, 3.546, 5.435], [4.67, 0.215, 10.272], [0.667, 8.96, 8.159], [7.975, 5.31, 11.896], [2.898, 0.04, 13.218], [6.917, 10.452, 12.416], [6.612, 2.06, 18.893], [2.596, 4.616, 22.311], [9.593, 4.609, 22.317], [0.844, 0.474, 22.019], [0.849, 7.199, 23.412], [7.938, 0.307, 19.45], [6.195, 9.977, 20.203], [7.847, 5.724, 22.032], [5.972, 8.978, 16.714], [7.847, 0.475, 22.026], [6.098, 6.055, 23.843], [0.828, 3.196, 21.828], [4.345, 1.946, 23.412], [6.664, 7.003, 16.541], [2.594, 0.806, 23.829], [9.433, 0.628, 14.92], [6.093, 3.244, 23.796], [4.784, 10.194, 17.846], [2.604, 8.499, 23.775], [4.363, 8.448, 21.824], [0.84, 1.947, 23.411], [6.386, 7.28, 19.583], [4.354, 7.201, 23.411], [1.341, 1.3, 19.366], [9.6, 8.496, 23.789], [6.448, 4.726, 13.928], [2.6, 6.059, 23.835], [2.587, 3.246, 23.778], [6.099, 9.861, 22.307], [2.559, 0.322, 18.237], [9.596, 0.801, 23.837], [4.348, 0.475, 22.017], [6.104, 8.497, 23.787], [5.934, 5.998, 18.15], [7.583, 1.356, 14.541], [6.099, 4.61, 22.32], [9.697, 7.367, 17.949], [4.276, 3.459, 19.689], [9.155, 2.014, 19.544], [5.732, 1.651, 17.058], [6.09, 0.801, 23.835], [7.383, 2.42, 16.137], [4.358, 4.752, 18.164], [7.843, 1.947, 23.419], [1.957, 1.395, 16.587], [9.595, 9.86, 22.31], [7.748, 4.995, 18.187], [9.602, 6.054, 23.841], [4.353, 3.196, 21.831], [9.306, 9.612, 20.144], [4.351, 5.723, 22.027], [4.493, 3.676, 14.165], [4.68, 2.915, 16.019], [1.687, 9.183, 17.485], [3.035, 9.718, 20.016], [9.586, 3.244, 23.795], [7.841, 3.194, 21.834], [2.597, 9.865, 22.304], [7.763, 9.828, 17.731], [0.845, 5.722, 22.026], [4.703, 8.767, 19.642], [4.499, 7.661, 17.906], [0.577, 3.03, 19.671], [0.584, 3.686, 17.839], [4.848, 8.373, 15.193], [6.054, 4.461, 20.196], [5.848, 6.723, 14.518], [6.264, 0.173, 15.633], [0.843, 8.446, 21.826], [7.851, 7.201, 23.418], [7.84, 3.585, 19.619], [7.853, 8.445, 21.829], [8.263, 2.906, 13.045], [2.643, 3.724, 16.772], [2.692, 7.774, 13.197], [9.553, 4.62, 20.199], [10.066, 9.231, 16.602], [3.914, 2.054, 18.388], [7.72, 7.451, 14.047], [2.541, 3.244, 14.554], [1.224, 1.345, 14.553], [2.469, 4.082, 20.144], [2.748, 7.533, 16.101], [1.665, 5.671, 16.466], [7.937, 2.286, 10.671], [10.117, 7.343, 15.236], [3.952, 2.967, 12.073], [4.697, 0.797, 12.32], [9.93, 5.45, 16.821], [9.025, 5.179, 14.33], [4.335, 5.544, 15.156], [8.73, 7.27, 19.918]]}, "notes_on_the_results": {"known_limit": "Where our DFT code holds a lanthanide's 4f shell in the core, it uses pslibrary's PAW files with an added f projector. That projector was set by agreement with VASP, so a repeat in VASP isn't wholly independent. "}, "run_times": ["melt and quench of 2 cells with the learned potential PET-MAD, 64 runs (164 atoms): 2,217 to 6,336 s each on 4 vCPUs (AMD EPYC, Intel Xeon).", "r²SCAN relaxation in our DFT code, 128 runs (164 atoms): 153 to 1,060 s each on 16 vCPUs (AMD EPYC, Intel Xeon).", "HSE06 single point in our DFT code, 4 runs (164 atoms): 430 to 1,171 s each on 16 vCPUs (AMD EPYC, Intel Xeon)."]}